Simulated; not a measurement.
{"formula": "Ti2MoP2", "space_group": "P4/mbm", "property": "Bader charges", "method": {"name": "r²SCAN, with Bader's analysis of the density", "program": "our DFT code", "known_error": "In our tests on over 100 crystals, our DFT code's and VASP's mean charges of an element differed by 0.01 e in the median, and by about 0.3 e at most, in perchlorates, where our DFT code's match a calculation with all the electrons."}, "notes": ["A Bader charge is not an oxidation state: in a salt it's usually smaller, and in an alloy it also counts how the atoms share the space.", "Our own script averages the atoms' charges, and gives any maximum of the density on a bond between two like atoms of a non-metal or metalloid to those atoms.", "Electrons between the atoms, as in an electride, count as an atom's unless the density has a maximum there."], "structure": {"cell": {"a": 6.391, "c": 3.453}, "sites": [["Ti", "4g", 0.16, 0.66, 0], ["Mo", "2b", 0, 0, 0.5], ["P", "4h", 0.3607, 0.8607, 0.5]], "relaxed_in": "r²SCAN", "starting_structure": "a calculated one from the Alexandria database"}, "values": {"mean_charges_e": {"Ti": 1.38, "Mo": 0.08, "P": -1.42}, "mean_basin_volumes_Å3": {"Ti": 9.6, "Mo": 17.3, "P": 17.1}}, "ground_state": {"method": "r²SCAN", "program": "our DFT code", "energy_above_hull_meV_per_atom": 105, "magnetic_order": "none"}, "run_times": {"this_property": ["Our DFT code, r²SCAN single point with Bader charges (10 atoms, 648 k-points): 46 s on 4 vCPUs (Intel Xeon)."]}}